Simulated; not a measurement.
{"formula": "Sr4CoSbO8", "space_group": "Cmmm", "property": "refractive index and optical absorption", "method": {"name": "r²SCAN+U by independent particles, moved to HSE06's gap, without excitons, local fields, phonons or spin–orbit coupling", "program": "dft", "known_error": "We have no test on magnets, and in our tests on 54 other crystals with direct gaps over 1.2 eV, it missed the refractive index measured below the gap by 3% on average."}, "notes": ["In a magnet one shift for all transitions is crude, and those within an ion's own shell, which colour many such crystals, are missing. If p, d or f levels of Sb form a band edge, spin–orbit coupling mixes them, which can brighten a weak or forbidden transition, though not one that parity forbids, and can shrink the spread between polarisations.", "The onsets share the error of HSE06's gap. In our tests on 44 magnetic insulators of 3d metals, HSE06 missed the measured gap, mostly an edge of absorption, by 0.7 eV on average, and was usually too wide.", "The remaining notes are on the crystal's structure and ground state.", "In our tests on oxides, the gap in r²SCAN with a U missed measured ones by 0.5 eV on average, and was about as often too wide as too narrow.", "r²SCAN+U can choose the wrong magnetic order, or give one to a crystal that really has none."], "caution": "Some of these results are doubtful; see the notes after them.", "values": {"refractive_index_at_long_wavelengths": 1.93, "electronic_permittivity": 3.74, "refractive_index_at_589_nm": 1.99, "refractive_index_at_589_nm_by_polarisation": {"along a": 1.93, "along b": 2.1, "along c": 1.93}, "birefringence_at_long_wavelengths": 0.135, "birefringence_at_589_nm": 0.175, "abbe_number": 20, "onset_of_direct_absorption_at_1_per_μm_eV": 3.64, "onset_above_band_gap_eV": 0.53, "onset_of_direct_absorption_at_10_per_μm_eV": 3.72, "direct_absorption_at_589_nm_per_μm": 0, "efficiency_of_an_ideal_solar_cell_0.5_μm_thick_by_direct_absorption_percent": 1.0}, "structure": {"cell": {"a": 5.641, "b": 12.405, "c": 5.635}, "sites": [["Sr", "4i", 0, 0.3553, 0], ["Sr", "4j", 0, 0.142, 0.5], ["Co", "2a", 0, 0, 0], ["Sb", "2c", 0.5, 0, 0.5], ["O", "4i", 0, 0.1568, 0], ["O", "4j", 0, 0.3383, 0.5], ["O", "8o", 0.2547, 0, 0.2549]], "relaxed_in": "r²SCAN+U (U = 2.3 eV on Co)", "starting_structure": "a calculated one, made by putting other elements into a structure from the Materials Project or the Crystallography Open Database and relaxing it with the learned potential PET-OMat"}, "ground_state": {"method": "r²SCAN+U", "program": "dft", "energy_above_hull_meV_per_atom": 0, "magnetic_order": "antiferromagnetic", "kind_of_order_is_decided_in_this_method": false}, "notes_on_the_results": {"notes": ["Every transition is moved up by 1.31 eV, which makes the least direct gap 3.19 eV, as in HSE06. The band gap in HSE06 is 3.11 eV, and without phonons nothing is absorbed between the two.", "The transition across r²SCAN+U's least direct gap is forbidden or nearly so: its Kane energy 2|p|²/m is under 0.01 eV. No transition at that point up to 3.0 eV higher has a mean Kane energy of 1 eV.", "Direct absorption that is under 1 per μm, but can still matter in a thick piece, begins at the least direct gap of 3.19 eV.", "Some polarisation reaches 1 per μm at 3.26 eV, but from 3.35 to 3.63 eV none does, and only at 3.66 eV do they all. By axis, it is first reached at 3.65 eV along a, 3.27 eV along b and 3.66 eV along c. In between, the strongest absorption falls back to 0.00 per μm, at 3.52 eV.", "Up to 10 eV, the mean ε₂, smoothed, has peaks of 2.8 at 4.0 eV, 1.5 at 4.7 eV, 1.9 at 5.6 eV and 3.4 at 8.2 eV.", "Sunlight (AM1.5G) offers 1.3 mA/cm² above the band gap of 3.11 eV, of which a film 500 nm thick on a mirror, with no reflection at its front, absorbs 0.4 by direct transitions. With only the radiative loss of a perfect absorber with that gap, a film's efficiency would be 1.0%.", "The order of its spins splits polarisations that the given structure makes alike, so the spread of the onsets is unsure, and the birefringence may owe something to that order.", "A weaker band lies below the main absorption, and the onset at 1 per μm may be either's."]}, "run_times": {"this_property": ["HSE06 single point with band energies (28 atoms, 18 k-points, bands at 5 k-points, spin-polarised): 73 s on 16 vCPUs (AMD EPYC).", "r²SCAN+U single point with independent-particle optics, 2 runs (28 atoms, 120 k-points, spin-polarised): 50 s (1 k-point for the optics, 90 empty bands) and 37 min (135 empty bands) on 16 vCPUs (AMD EPYC).", "Together these used 10 vCPU-hours."]}}